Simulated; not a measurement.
{"material": "Si₀.₅₆₂₅Ge₀.₄₃₇₅/Si₀.₉₃₇₅Ge₀.₀₆₂₅ on Si₀.₅₆₂₅Ge₀.₄₃₇₅(001)", "family": "junctions of silicon, germanium and tin", "design": {"substrate": "Si0.5625Ge0.4375", "face": "001", "first": "Si0.5625Ge0.4375", "second": "Si0.9375Ge0.0625"}, "junction": "Si₀.₅₆₂₅Ge₀.₄₃₇₅/Si₀.₉₃₇₅Ge₀.₀₆₂₅ on Si₀.₅₆₂₅Ge₀.₄₃₇₅(001)", "substrate": "Si0.5625Ge0.4375", "face": "001", "method": "VASP. Each layer is strained to the substrate's lattice and relaxed in r²SCAN+rVV10. Its band edges are HSE06's, plus the shift that spin–orbit coupling gives the valence edge in r²SCAN. A superlattice of the two, relaxed in r²SCAN, lines them up. An alloy's conduction edge is the centre of its lowest unfolded valley. Its valence edge comes from the centre of its cell's three top levels, split again by the standard three-band formula, with its parents' calculated splitting under this strain and the cell's own strength of spin–orbit coupling.", "check_against_measurements": {"summary": "Against 19 measured junctions on (001), the barrier for holes missed by 0.10 eV on average, which passed narrowly. Most were measured by only one laboratory each, 17 have pure silicon as one side, and only three differ in tin, by up to 10%. The four barriers for electrons all join silicon to alloys with at most 35% germanium, so those in germanium-rich or tin alloys are unchecked, as are junctions of germanium with its tin alloys, the (110) face and the gaps.", "properties": {"barrier for holes": {"bar": "met", "least_change_taken_as_resolved": "0.2 eV"}, "barrier for electrons": {"bar": "missed, with only four measured junctions against the six needed, though those were 0.05 eV off on average", "least_change_taken_as_resolved": "0.2 eV"}}}, "limits": "The atoms are at rest and the interfaces abrupt. Each layer is taken as coherent and uniform, whether or not it could be grown so. This method's gaps are mostly too small, by up to about 0.3 eV in cubic III–V compounds, 0.5 in cubic II–VI ones and 0.9 in ZnO, so it can close a narrow gap that is really open. Against the centre of the top levels in cells of 256 atoms, in r²SCAN without spin–orbit coupling, an alloy's valence edge was mostly within 0.04 eV, but up to 0.12 too low in alloys of very unlike anions, whose highest, partly localised level lay up to 0.18 above it. The small cell also mixes the valleys, so the conduction edge can lie 0.3 eV above the cell's lowest level, and is then uncertain by about 0.1.", "definition": "A barrier is the step in energy that a carrier meets in passing from the first layer into the second, as the mean of the superlattice's two interfaces. For electrons it is the second layer's conduction edge less the first's, and for holes the first layer's valence edge less the second's.", "barriers_eV": {"HSE06": {"electrons": -0.334, "holes": 0.155}, "HSE06 with spin–orbit coupling": {"electrons": -0.334, "holes": 0.204}}, "alignment_as_calculated": "of type II, with electrons in the second layer and holes in the first, whose edges lie 0.65 eV apart", "first_layer": {"material": "Si0.5625Ge0.4375", "cell": "one special quasirandom structure of 32 atoms", "unstrained_a_by_Vegards_law_A": 5.527, "mean_strain_in_plane_percent": 0.0, "strain_along_growth_axis_percent": -0.24, "mean_tensile_stress_in_plane_GPa": 0.2, "mean_bond_lengths_A": {"Ge–Ge": 2.436, "Si–Ge": 2.396, "Si–Si": 2.358}, "band_gap_eV": {"HSE06": 1.036, "HSE06 with spin–orbit coupling": 0.981}, "HSE06_valleys_above_conduction_edge_eV": {"Δ": [0.05, 0.05, 0.0], "X": [0.16, 0.17, 0.13], "L": [0.54, 0.54, 0.55, 0.53], "Γ": [1.67]}, "splitting_of_top_two_valence_bands_from_its_parents_under_this_strain_eV": 0.0, "small_cells_own_highest_level_above_the_valence_edge_eV": 0.009, "structure_before_relaxing": {"cell_A": [[7.816, 0.0, 0.0], [0.0, 7.816, 0.0], [0.0, 0.0, 11.054]], "symbols": ["Si", "Si", "Ge", "Si", "Si", "Si", "Ge", "Si", "Ge", "Si", "Si", "Si", "Ge", "Ge", "Si", "Ge", "Si", "Si", "Si", "Si", "Si", "Ge", "Si", "Ge", "Ge", "Ge", "Si", "Ge", "Ge", "Ge", "Si", "Ge"], "positions_A": [[0.0, 0.0, 0.691], [1.954, 0.0, 2.073], [1.954, 1.954, 3.454], [0.0, 1.954, 4.836], [0.0, 0.0, 6.218], [1.954, 0.0, 7.6], [1.954, 1.954, 8.981], [0.0, 1.954, 10.363], [0.0, 3.908, 0.691], [1.954, 3.908, 2.073], [1.954, 5.862, 3.454], [0.0, 5.862, 4.836], [0.0, 3.908, 6.218], [1.954, 3.908, 7.6], [1.954, 5.862, 8.981], [0.0, 5.862, 10.363], [3.908, 0.0, 0.691], [5.862, 0.0, 2.073], [5.862, 1.954, 3.454], [3.908, 1.954, 4.836], [3.908, 0.0, 6.218], [5.862, 0.0, 7.6], [5.862, 1.954, 8.981], [3.908, 1.954, 10.363], [3.908, 3.908, 0.691], [5.862, 3.908, 2.073], [5.862, 5.862, 3.454], [3.908, 5.862, 4.836], [3.908, 3.908, 6.218], [5.862, 3.908, 7.6], [5.862, 5.862, 8.981], [3.908, 5.862, 10.363]]}, "structure_after_relaxing": {"cell_A": [[7.816, 0.0, 0.0], [0.0, 7.816, 0.0], [0.0, 0.0, 11.027]], "symbols": ["Si", "Si", "Ge", "Si", "Si", "Si", "Ge", "Si", "Ge", "Si", "Si", "Si", "Ge", "Ge", "Si", "Ge", "Si", "Si", "Si", "Si", "Si", "Ge", "Si", "Ge", "Ge", "Ge", "Si", "Ge", "Ge", "Ge", "Si", "Ge"], "positions_A": [[-0.007, 0.02, 0.715], [1.946, -0.017, 2.046], [1.954, 1.939, 3.445], [-0.016, 1.918, 4.819], [0.021, -0.006, 6.176], [1.948, -0.017, 7.537], [1.924, 1.909, 8.961], [-0.018, 1.917, 10.356], [0.021, 3.887, 0.688], [1.945, 3.925, 2.097], [1.925, 5.877, 3.418], [0.003, 5.9, 4.792], [-0.008, 3.916, 6.149], [1.946, 3.927, 7.591], [1.954, 5.906, 8.932], [0.003, 5.901, 10.325], [3.914, -0.008, 0.741], [5.869, 0.002, 2.074], [5.863, 1.909, 3.474], [3.925, 1.917, 4.82], [3.888, 0.02, 6.202], [5.87, 0.003, 7.563], [5.89, 1.937, 8.987], [3.927, 1.917, 10.358], [3.887, 3.918, 0.717], [5.871, 3.905, 2.13], [5.89, 5.906, 3.447], [3.905, 5.9, 4.792], [3.917, 3.885, 6.177], [5.871, 3.904, 7.621], [5.863, 5.879, 8.958], [3.905, 5.902, 10.326]]}}, "second_layer": {"material": "Si0.9375Ge0.0625", "cell": "one special quasirandom structure of 32 atoms", "unstrained_a_by_Vegards_law_A": 5.445, "mean_strain_in_plane_percent": 1.51, "strain_along_growth_axis_percent": -1.21, "mean_tensile_stress_in_plane_GPa": 2.7, "mean_bond_lengths_A": {"Si–Ge": 2.401, "Si–Si": 2.368}, "band_gap_eV": {"HSE06": 0.856, "HSE06 with spin–orbit coupling": 0.852}, "HSE06_valleys_above_conduction_edge_eV": {"Δ": [0.26, 0.25, 0.0], "X": [0.37, 0.37, 0.14], "L": [1.05, 1.05, 1.05, 1.05], "Γ": [2.23]}, "splitting_of_top_two_valence_bands_from_its_parents_under_this_strain_eV": 0.172, "small_cells_own_highest_level_above_the_valence_edge_eV": 0.003, "structure_before_relaxing": {"cell_A": [[7.816, 0.0, 0.0], [0.0, 7.816, 0.0], [0.0, 0.0, 10.738]], "symbols": ["Si", "Si", "Si", "Si", "Si", "Si", "Si", "Si", "Si", "Si", "Si", "Si", "Si", "Si", "Si", "Si", "Si", "Si", "Si", "Si", "Si", "Ge", "Si", "Si", "Si", "Si", "Si", "Si", "Si", "Si", "Si", "Ge"], "positions_A": [[0.0, 0.0, 0.671], [1.954, 0.0, 2.013], [1.954, 1.954, 3.356], [0.0, 1.954, 4.698], [0.0, 0.0, 6.04], [1.954, 0.0, 7.382], [1.954, 1.954, 8.725], [0.0, 1.954, 10.067], [0.0, 3.908, 0.671], [1.954, 3.908, 2.013], [1.954, 5.862, 3.356], [0.0, 5.862, 4.698], [0.0, 3.908, 6.04], [1.954, 3.908, 7.382], [1.954, 5.862, 8.725], [0.0, 5.862, 10.067], [3.908, 0.0, 0.671], [5.862, 0.0, 2.013], [5.862, 1.954, 3.356], [3.908, 1.954, 4.698], [3.908, 0.0, 6.04], [5.862, 0.0, 7.382], [5.862, 1.954, 8.725], [3.908, 1.954, 10.067], [3.908, 3.908, 0.671], [5.862, 3.908, 2.013], [5.862, 5.862, 3.356], [3.908, 5.862, 4.698], [3.908, 3.908, 6.04], [5.862, 3.908, 7.382], [5.862, 5.862, 8.725], [3.908, 5.862, 10.067]]}, "structure_after_relaxing": {"cell_A": [[7.816, 0.0, 0.0], [0.0, 7.816, 0.0], [0.0, 0.0, 10.758]], "symbols": ["Si", "Si", "Si", "Si", "Si", "Si", "Si", "Si", "Si", "Si", "Si", "Si", "Si", "Si", "Si", "Si", "Si", "Si", "Si", "Si", "Si", "Ge", "Si", "Si", "Si", "Si", "Si", "Si", "Si", "Si", "Si", "Ge"], "positions_A": [[-0.0, 0.001, 0.671], [1.951, 0.004, 2.021], [1.951, 1.957, 3.362], [0.004, 1.957, 4.702], [0.024, 0.003, 6.026], [1.95, 0.003, 7.39], [1.953, 1.955, 8.741], [0.003, 1.958, 10.09], [0.003, 3.907, 0.677], [1.951, 3.904, 2.022], [1.954, 5.859, 3.356], [0.004, 5.859, 4.701], [0.001, 3.905, 6.047], [1.95, 3.905, 7.391], [1.93, 5.862, 8.72], [0.003, 5.858, 10.09], [3.908, 0.024, 0.691], [5.865, 0.004, 2.022], [5.866, 1.954, 3.368], [3.904, 1.957, 4.703], [3.884, -0.0, 6.032], [5.866, 0.003, 7.391], [5.863, 1.978, 8.761], [3.905, 1.958, 10.091], [3.905, 3.884, 0.697], [5.866, 3.904, 2.023], [5.862, 5.863, 3.362], [3.904, 5.859, 4.702], [3.908, 3.909, 6.053], [5.866, 3.905, 7.392], [5.886, 5.838, 8.741], [3.905, 5.858, 10.09]]}}, "superlattice_before_relaxing": {"cell_A": [[7.816, 0.0, 0.0], [0.0, 7.816, 0.0], [0.0, 0.0, 32.678]], "symbols": ["Si", "Si", "Ge", "Si", "Si", "Si", "Ge", "Si", "Ge", "Si", "Si", "Si", "Ge", "Ge", "Si", "Ge", "Si", "Si", "Si", "Si", "Si", "Ge", "Si", "Ge", "Ge", "Ge", "Si", "Ge", "Ge", "Ge", "Si", "Ge", "Si", "Si", "Ge", "Si", "Ge", "Si", "Si", "Si", "Si", "Si", "Si", "Si", "Ge", "Ge", "Si", "Ge", "Si", "Si", "Si", "Si", "Si", "Si", "Si", "Si", "Si", "Si", "Si", "Si", "Si", "Si", "Si", "Si", "Si", "Si", "Si", "Si", "Si", "Ge", "Si", "Si", "Si", "Si", "Si", "Si", "Si", "Si", "Si", "Ge", "Si", "Si", "Si", "Si", "Si", "Si", "Si", "Si", "Si", "Si", "Si", "Si", "Si", "Si", "Si", "Si"], "positions_A": [[7.809, 0.02, 0.715], [1.946, 7.799, 2.046], [1.954, 1.939, 3.445], [7.8, 1.918, 4.819], [0.021, 7.81, 6.176], [1.948, 7.799, 7.537], [1.924, 1.909, 8.961], [7.798, 1.917, 10.356], [0.021, 3.887, 0.688], [1.945, 3.925, 2.097], [1.925, 5.877, 3.418], [0.003, 5.9, 4.792], [7.808, 3.916, 6.149], [1.946, 3.927, 7.591], [1.954, 5.906, 8.932], [0.003, 5.901, 10.325], [3.914, 7.809, 0.741], [5.869, 0.002, 2.074], [5.863, 1.909, 3.474], [3.925, 1.917, 4.82], [3.888, 0.02, 6.202], [5.87, 0.003, 7.563], [5.89, 1.937, 8.987], [3.927, 1.917, 10.358], [3.887, 3.918, 0.717], [5.871, 3.905, 2.13], [5.89, 5.906, 3.447], [3.905, 5.9, 4.792], [3.917, 3.885, 6.177], [5.871, 3.904, 7.621], [5.863, 5.879, 8.958], [3.905, 5.902, 10.326], [7.809, 0.02, 11.742], [1.946, 7.799, 13.074], [1.954, 1.939, 14.473], [7.8, 1.918, 15.846], [0.021, 3.887, 11.715], [1.945, 3.925, 13.125], [1.925, 5.877, 14.445], [0.003, 5.9, 15.819], [3.914, 7.809, 11.768], [5.869, 0.002, 13.101], [5.863, 1.909, 14.501], [3.925, 1.917, 15.847], [3.887, 3.918, 11.744], [5.871, 3.905, 13.157], [5.89, 5.906, 14.474], [3.905, 5.9, 15.819], [7.816, 0.001, 17.212], [1.951, 0.004, 18.562], [1.951, 1.957, 19.903], [0.004, 1.957, 21.242], [0.024, 0.003, 22.567], [1.95, 0.003, 23.931], [1.953, 1.955, 25.282], [0.003, 1.958, 26.631], [0.003, 3.907, 17.218], [1.951, 3.904, 18.563], [1.954, 5.859, 19.897], [0.004, 5.859, 21.242], [0.001, 3.905, 22.587], [1.95, 3.905, 23.932], [1.93, 5.862, 25.261], [0.003, 5.858, 26.63], [3.908, 0.024, 17.232], [5.865, 0.004, 18.563], [5.866, 1.954, 19.908], [3.904, 1.957, 21.243], [3.884, 7.816, 22.573], [5.866, 0.003, 23.932], [5.863, 1.978, 25.302], [3.905, 1.958, 26.632], [3.905, 3.884, 17.238], [5.866, 3.904, 18.564], [5.862, 5.863, 19.903], [3.904, 5.859, 21.243], [3.908, 3.909, 22.593], [5.866, 3.905, 23.933], [5.886, 5.838, 25.282], [3.905, 5.858, 26.631], [7.816, 0.001, 27.97], [1.951, 0.004, 29.32], [1.951, 1.957, 30.661], [0.004, 1.957, 32.0], [0.003, 3.907, 27.976], [1.951, 3.904, 29.321], [1.954, 5.859, 30.655], [0.004, 5.859, 32.0], [3.908, 0.024, 27.99], [5.865, 0.004, 29.321], [5.866, 1.954, 30.666], [3.904, 1.957, 32.001], [3.905, 3.884, 27.996], [5.866, 3.904, 29.322], [5.862, 5.863, 30.661], [3.904, 5.859, 32.001]]}, "superlattice_after_relaxing": {"cell_A": [[7.816, 0.0, 0.0], [0.0, 7.816, 0.0], [0.0, 0.0, 32.678]], "symbols": ["Si", "Si", "Ge", "Si", "Si", "Si", "Ge", "Si", "Ge", "Si", "Si", "Si", "Ge", "Ge", "Si", "Ge", "Si", "Si", "Si", "Si", "Si", "Ge", "Si", "Ge", "Ge", "Ge", "Si", "Ge", "Ge", "Ge", "Si", "Ge", "Si", "Si", "Ge", "Si", "Ge", "Si", "Si", "Si", "Si", "Si", "Si", "Si", "Ge", "Ge", "Si", "Ge", "Si", "Si", "Si", "Si", "Si", "Si", "Si", "Si", "Si", "Si", "Si", "Si", "Si", "Si", "Si", "Si", "Si", "Si", "Si", "Si", "Si", "Ge", "Si", "Si", "Si", "Si", "Si", "Si", "Si", "Si", "Si", "Ge", "Si", "Si", "Si", "Si", "Si", "Si", "Si", "Si", "Si", "Si", "Si", "Si", "Si", "Si", "Si", "Si"], "positions_A": [[7.813, -0.002, 0.696], [1.951, 7.793, 2.031], [1.954, 1.937, 3.432], [7.801, 1.915, 4.811], [0.021, 7.809, 6.171], [1.947, 7.798, 7.535], [1.923, 1.905, 8.965], [7.799, 1.913, 10.366], [0.02, 3.908, 0.688], [1.951, 3.93, 2.09], [1.931, 5.878, 3.414], [0.001, 5.901, 4.781], [7.807, 3.915, 6.143], [1.946, 3.926, 7.592], [1.953, 5.908, 8.935], [0.004, 5.905, 10.334], [3.912, 7.812, 0.7], [5.865, 0.003, 2.052], [5.863, 1.904, 3.464], [3.925, 1.913, 4.813], [3.888, 0.021, 6.202], [5.871, 0.003, 7.566], [5.891, 1.934, 8.994], [3.927, 1.913, 10.367], [3.888, 3.912, 0.693], [5.865, 3.902, 2.124], [5.885, 5.908, 3.434], [3.907, 5.901, 4.791], [3.918, 3.882, 6.175], [5.872, 3.903, 7.625], [5.863, 5.88, 8.965], [3.904, 5.905, 10.336], [7.809, 0.021, 11.761], [1.945, 7.801, 13.099], [1.953, 1.947, 14.496], [7.794, 1.945, 15.871], [0.023, 3.887, 11.72], [1.943, 3.926, 13.135], [1.922, 5.872, 14.464], [0.004, 5.873, 15.851], [3.914, 7.808, 11.789], [5.87, 0.001, 13.127], [5.863, 1.922, 14.515], [3.93, 1.946, 15.871], [3.884, 3.918, 11.751], [5.872, 3.907, 13.159], [5.893, 5.895, 14.494], [3.903, 5.873, 15.839], [7.818, -0.002, 17.213], [1.952, 0.004, 18.56], [1.952, 1.964, 19.889], [0.004, 1.961, 21.23], [0.026, 0.005, 22.558], [1.95, 0.004, 23.927], [1.953, 1.957, 25.28], [0.004, 1.961, 26.632], [-0.006, 3.912, 17.191], [1.952, 3.905, 18.532], [1.955, 5.853, 19.884], [0.006, 5.857, 21.234], [0.001, 3.904, 22.581], [1.95, 3.904, 23.927], [1.93, 5.86, 25.259], [0.004, 5.855, 26.632], [3.907, 0.019, 17.23], [5.865, -0.002, 18.559], [5.864, 1.956, 19.895], [3.904, 1.96, 21.233], [3.883, 7.817, 22.565], [5.867, 0.004, 23.927], [5.863, 1.981, 25.3], [3.904, 1.961, 26.632], [3.914, 3.891, 17.207], [5.865, 3.912, 18.551], [5.862, 5.861, 19.901], [3.902, 5.857, 21.236], [3.907, 3.908, 22.588], [5.866, 3.905, 23.927], [5.887, 5.836, 25.28], [3.905, 5.855, 26.632], [7.815, 0.002, 27.965], [1.951, 0.004, 29.31], [1.951, 1.939, 30.672], [0.003, 1.925, 32.011], [0.006, 3.907, 27.987], [1.951, 3.904, 29.346], [1.954, 5.877, 30.666], [-0.003, 5.89, 32.002], [3.91, 0.025, 27.985], [5.866, 0.006, 29.316], [5.866, 1.946, 30.676], [3.905, 1.926, 32.012], [3.902, 3.883, 28.008], [5.866, 3.902, 29.333], [5.862, 5.87, 30.659], [3.912, 5.891, 32.002]]}, "run_times": ["r²SCAN+rVV10 relaxation of a strained layer in VASP, 2 runs (32 atoms): 591 to 1,301 s each on 16 vCPUs (AMD EPYC, Intel Xeon).", "r²SCAN and HSE06 levels of a strained layer in VASP, 2 runs (32 atoms): 342 to 1,170 s each on 16 vCPUs (AMD EPYC, Intel Xeon).", "r²SCAN levels of a strained layer, without and with spin–orbit coupling, in VASP, 2 runs (32 atoms): 299 to 629 s each on 16 vCPUs (AMD EPYC).", "r²SCAN relaxation of the superlattice in VASP (96 atoms): 577 s on 60 vCPUs (AMD EPYC)."]}